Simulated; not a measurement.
{"formula": "Ba7SnBi2O2", "space_group": "I4/mmm", "property": "Mössbauer parameters", "of": {"nucleus": "119Sn"}, "method": {"name": "r²SCAN+rVV10", "program": "dft", "known_error": "In our tests its isomer shifts missed 27 measured ones by 0.12 mm/s on average, and its splittings were typically a quarter off, and too large for tin(II)."}, "notes": ["The parameters are for atoms at rest. Velocities are for the γ ray of 23.87 keV. The splitting has the sign of eQVzz, for the excited level's tabulated quadrupole moment Q of −132 mb (Stone, IAEA, INDC(NDS)-0833, 2021).", "The isomer shift is against CaSnO₃ or SnO₂, from the density at the nucleus by a straight line that is fitted to the measured shifts of 27 sites. How well it ranks similar crystals hasn't been tested.", "Spin–orbit coupling is left out, which can move the gradients at and beside Sn and Bi. In our tests it moved some heavy elements' by next to nothing, and Bi's in Bi₂Se₃ by over half.", "The remaining notes are on the crystal's structure and ground state.", "Without spin–orbit coupling, the gap in r²SCAN+rVV10 of a compound of Pb, Bi or Po can be far wider than the real one, as it is in PbTe and Bi₂Te₃."], "values": {"sites": {"Sn": {"isomer_shift_mm_per_s": 1.81, "quadrupole_splitting_mm_per_s": 0.05, "Vzz_1e21_V_per_m2": -0.59, "asymmetry": 0, "Vzz_axis": "along c"}}}, "structure": {"cell": {"a": 5.357, "c": 29.175}, "sites": [["Ba", "2a", 0, 0, 0], ["Ba", "4e", 0, 0, 0.1987], ["Ba", "8g", 0, 0.5, 0.0937], ["Sn", "2b", 0, 0, 0.5], ["Bi", "4e", 0, 0, 0.3204], ["O", "4e", 0, 0, 0.0955]], "relaxed_in": "r²SCAN+rVV10", "starting_structure": "a calculated one from the Alexandria database"}, "ground_state": {"method": "r²SCAN+rVV10", "program": "dft", "energy_above_hull_meV_per_atom": 6, "magnetic_order": "none"}, "notes_on_the_results": {"notes": ["At Sn, a coarser mesh of k-points changes the quadrupole splitting by 0.01 mm/s.", "By Löwdin's projections, Sn's valence shell holds 1.37 s and 3.21 p electrons, of which the p orbital along the axis of Vzz holds 1.08 electrons, and the two across it 1.07 each on average. These counts move charge from anions to cations, so they compare only between sites with like neighbours, and to about 0.03 electron. In our tests an imbalance of under 0.2 electron followed the gradient poorly. In a few test crystals an s electron was worth about +3.6 mm/s of shift, and a p electron −0.4."]}, "run_times": {"this_property": ["r²SCAN+rVV10 single point with electric field gradients, 2 runs (12 atoms): 16 s (243 k-points) and 18 s (576 k-points) on 16 vCPUs (AMD EPYC).", "r²SCAN+rVV10 single point (12 atoms, 243 k-points): 14 s on 16 vCPUs (AMD EPYC).", "Together these used 13 vCPU-minutes."]}}